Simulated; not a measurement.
{"material": "amorphous SiO₂/largely crystalline HfO₂ with an oxide layer of 50% Ca and 50% Po", "family": "dipole layers between amorphous silica and largely crystalline hafnia", "design": {"dopant": "Ca", "codopant": "Po", "share": 50}, "added_cations_1e14_per_cm2": {"Ca": 3.63, "Po": 3.63}, "method": "Learned potentials made this structure. NEP89 quenched the two films, and PET-MAD relaxed them, and then, with every mass set to 25 u, melted the middle of the stack at 5000 K, held it at 3200 K for 4.5 ps, cooled it to 1400 K in 9 ps and then to 100 K, and relaxed it. r²SCAN at 500 eV (PAW, Γ point, dipole correction) then relaxed it for up to 12 steps, towards 0.12 eV/Å. Atoms tagged 0 stayed where the potentials put them, and those tagged 2 moved as one body. The undoped stacks' and crystalline oxides' values were calculated beforehand in the DFT code, with the same PAW files. A threshold shift is the vacuum step of a blank, which is the same stack with a layer of HfO₂, less this stack's.", "check_against_measurements": "This method missed its check: for six elements, differences between mean shifts were 0.32 V off, where 0.25 was allowed and predicting no change gives 0.44. That supports a large change's direction, and not its size. The other quantities are unchecked. No measured shift was compared for Ca. No measured shift was compared for Po.", "limits": "There is no silicon channel, gate metal or fixed charge, and the layer was put at the interface by hand. The potentials have no explicit long-range electrostatics. PET-MAD's energies favour large dipoles more than r²SCAN's do, so it probably exaggerates differences between layers. The slab's free faces can set its gap. The melt's height is fixed by an assumed volume for each oxide, which the added thickness mostly repeats.", "note": "This is one small glass. Its step scatters from glass to glass by 0.6 to 1.2 V, depending on the layer, so only the mean of many is a prediction. A state's shares are as the DFT code divides it among the atoms, and another division would give other shares.", "zero_of_the_shifts": "The blank only adds HfO₂ to HfO₂, which should shift nothing, yet its vacuum step lies 0.26 ± 0.05 V from that of the stack with no layer, for an unknown cause. So the zero of these shifts is unsure by about that much, and those from the blank were mostly more negative than the measured ones.", "threshold_shift_of_all_cells_V": {"mean": -0.968, "standard_error": 0.074, "cells": 127, "mean_from_the_stack_with_no_layer": -0.707}, "r2SCAN": {"vacuum_step_hafnia_less_silica_eV": -0.827, "slab_gap_eV": 3.674, "highest_filled_state_shares": {"O": 0.95, "Si": 0.0, "Hf": 0.04, "Po": 0.0, "Ca": 0.01}, "lowest_empty_state_shares": {"O": 0.49, "Si": 0.02, "Hf": 0.04, "Po": 0.44, "Ca": 0.01}, "threshold_shift_V": -0.766, "largest_force_left_eV_per_angstrom": 0.097, "dopants": {"Ca": {"effective_coordination_number": 5.35, "oxygen_bond_angstrom": 2.329, "share_of_its_oxygens_on_Si": 0.35, "share_of_its_oxygens_on_Hf": 0.55}, "Po": {"effective_coordination_number": 3.75, "oxygen_bond_angstrom": 2.076, "share_of_its_oxygens_on_Si": 0.36, "share_of_its_oxygens_on_Hf": 0.5}}, "Si_O_Si_bridges": 43, "oxygens_on_one_Si": 10, "O_O_bonds": 0}, "structure_from_the_learned_potentials": {"cell_angstrom": [10.5, 10.5, 29.0], "elements": "O O O Si O Si O Si O O O Si Si O Si O Si O O Si O O O Si Si O O O Si Si O Si O Si O Si O Si O Si O O Si O Si O O O O Si O O O O O O O O O O Si O Si O Si O O O O O Si O O O O O Hf O Hf Hf Hf Hf O O O O Hf O O Hf O O Hf O O Hf O O Hf O O O Hf O O O O Hf O Hf Hf O O O Hf O Hf O Hf O Hf O O Hf O O O O O O O O O O Hf Hf O Hf O Hf O O Hf O Po Ca Po O O Po O Po O O O O O O Ca O O Ca Ca O", "tags": "00010110010111000001011011011100011010101001101101001010110000110101000111112111221121212222221222112111212122122211121211122221211211212212211211111111111111111111", "positions_angstrom": [[5.747, 2.725, 7.712], [1.735, 3.892, 5.743], [0.318, 4.396, 7.89], [6.455, 2.879, 9.185], [6.294, 5.914, 7.572], [4.628, 2.64, 11.67], [1.097, 4.008, 10.382], [0.259, 4.372, 6.262], [9.318, 0.576, 5.482], [7.829, 5.497, 13.393], [5.131, 6.697, 5.476], [9.724, 7.454, 10.774], [0.595, 5.126, 9.343], [0.929, 2.223, 12.29], [8.843, 1.992, 6.142], [10.344, 5.91, 5.859], [7.461, 5.685, 8.674], [9.013, 8.357, 6.122], [1.593, 8.544, 7.846], [6.969, 7.978, 10.551], [6.5, 4.325, 5.521], [5.734, 8.861, 9.876], [9.386, 7.425, 12.383], [5.953, 2.95, 6.123], [1.734, 7.879, 9.321], [7.528, 5.225, 17.988], [3.918, 0.04, 8.708], [9.895, 5.936, 10.158], [6.929, 7.478, 15.986], [4.34, 8.968, 9.019], [9.634, 3.344, 5.652], [9.035, 6.769, 6.324], [1.346, 0.962, 8.514], [1.639, 3.637, 11.876], [9.986, 0.815, 14.118], [6.416, 5.857, 5.943], [0.585, 8.254, 10.395], [2.049, 9.017, 6.363], [7.255, 1.595, 9.722], [10.226, 0.905, 8.545], [6.867, 6.448, 9.969], [4.352, 7.884, 7.815], [3.193, 3.701, 6.471], [1.739, 6.274, 9.109], [7.961, 7.019, 13.147], [0.735, 9.336, 5.506], [3.127, 8.433, 9.996], [7.48, 10.352, 17.965], [9.304, 1.963, 7.711], [8.262, 0.961, 10.839], [8.743, 6.346, 7.896], [9.842, 10.011, 7.818], [6.17, 6.054, 15.752], [4.4, 3.028, 5.558], [7.551, 10.237, 11.568], [3.531, 5.275, 6.952], [5.35, 3.2, 10.329], [6.802, 7.765, 12.186], [7.236, 1.981, 5.807], [2.794, 10.474, 6.471], [9.833, 9.723, 6.218], [7.792, 6.409, 5.368], [10.012, 2.028, 13.063], [8.502, 8.286, 10.099], [3.943, 6.858, 6.579], [9.697, 0.796, 10.059], [7.516, 4.09, 8.991], [1.432, 4.766, 13.013], [2.828, 7.73, 5.765], [3.059, 2.506, 7.594], [2.815, 0.906, 7.823], [5.473, 10.023, 13.951], [2.938, 9.963, 13.713], [3.676, 2.752, 17.937], [2.313, 5.516, 19.555], [0.297, 7.977, 18.047], [0.394, 5.648, 23.201], [2.109, 9.835, 16.286], [9.124, 4.057, 18.221], [0.35, 1.423, 19.519], [2.145, 8.313, 22.097], [7.392, 5.649, 23.201], [3.703, 5.478, 17.406], [9.008, 8.024, 19.948], [7.394, 6.902, 21.618], [5.65, 2.741, 20.008], [9.143, 8.312, 22.1], [0.472, 2.625, 17.911], [7.391, 4.178, 21.814], [5.64, 3.062, 22.104], [0.392, 9.428, 21.814], [9.141, 4.501, 23.629], [7.394, 0.397, 23.208], [7.391, 1.651, 21.626], [7.613, 2.61, 17.988], [0.393, 0.396, 23.208], [5.648, 9.75, 23.629], [2.143, 4.499, 23.631], [2.073, 4.006, 18.124], [2.253, 0.32, 19.377], [7.396, 9.43, 21.81], [5.774, 8.135, 19.747], [7.379, 6.535, 19.458], [7.025, 1.547, 14.965], [5.638, 1.694, 23.58], [7.886, 7.838, 14.654], [2.141, 6.942, 23.569], [0.433, 6.544, 19.505], [5.643, 6.944, 23.571], [3.892, 5.649, 23.2], [3.829, 9.279, 15.472], [3.889, 4.176, 21.811], [9.141, 9.748, 23.632], [9.144, 1.692, 23.58], [1.904, 9.236, 18.191], [9.307, 4.163, 16.172], [5.692, 9.408, 18.048], [2.14, 1.689, 23.582], [9.128, 9.291, 18.425], [5.64, 4.503, 23.626], [3.887, 1.623, 19.534], [9.186, 5.508, 19.811], [8.701, 1.961, 12.088], [2.141, 3.059, 22.106], [0.392, 6.901, 21.616], [3.893, 6.902, 21.616], [2.145, 9.747, 23.627], [5.447, 2.836, 13.053], [9.145, 6.942, 23.573], [0.155, 0.016, 17.892], [2.12, 8.031, 19.958], [0.393, 1.649, 21.624], [5.525, 5.644, 19.613], [5.452, 0.335, 19.439], [9.141, 3.061, 22.105], [3.921, 6.787, 19.423], [3.89, 1.65, 21.624], [5.646, 8.313, 22.097], [0.404, 5.223, 17.96], [3.895, 0.396, 23.207], [3.897, 9.429, 21.813], [9.232, 2.774, 19.968], [7.369, 1.403, 19.48], [0.393, 4.176, 21.814], [4.344, 9.716, 12.304], [7.557, 3.831, 14.748], [0.299, 4.892, 14.897], [9.778, 3.41, 13.902], [1.808, 3.867, 15.848], [5.085, 1.778, 14.958], [5.442, 3.614, 15.799], [4.143, 5.469, 15.413], [5.783, 8.601, 16.084], [3.502, 7.369, 15.051], [4.671, 0.218, 16.757], [4.302, 1.039, 11.462], [3.784, 8.341, 17.94], [9.126, 0.238, 19.855], [0.728, 1.188, 15.991], [3.222, 3.4, 11.742], [7.639, 7.767, 17.487], [7.865, 10.297, 13.789], [5.703, 3.971, 18.075], [2.064, 2.834, 19.974]]}, "structure_after_r2SCAN": {"cell_angstrom": [10.5, 10.5, 29.0], "elements": "O O O Si O Si O Si O O O Si Si O Si O Si O O Si O O O Si Si O O O Si Si O Si O Si O Si O Si O Si O O Si O Si O O O O Si O O O O O O O O O O Si O Si O Si O O O O O Si O O O O O Hf O Hf Hf Hf Hf O O O O Hf O O Hf O O Hf O O Hf O O Hf O O O Hf O O O O Hf O Hf Hf O O O Hf O Hf O Hf O Hf O O Hf O O O O O O O O O O Hf Hf O Hf O Hf O O Hf O Po Ca Po O O Po O Po O O O O O O Ca O O Ca Ca O", "tags": "00010110010111000001011011011100011010101001101101001010110000110101000111112111221121212222221222112111212122122211121211122221211211212212211211111111111111111111", "positions_angstrom": [[5.747, 2.725, 7.712], [1.735, 3.892, 5.743], [0.318, 4.396, 7.89], [6.385, 2.958, 9.192], [6.294, 5.914, 7.572], [4.54, 3.053, 11.621], [1.064, 4.006, 10.292], [0.259, 4.372, 6.262], [9.318, 0.576, 5.482], [8.234, 5.691, 13.371], [5.131, 6.697, 5.476], [9.731, 7.577, 10.728], [0.567, 5.173, 9.319], [0.965, 2.449, 12.361], [8.843, 1.992, 6.142], [10.344, 5.91, 5.859], [7.461, 5.685, 8.674], [9.013, 8.357, 6.122], [1.593, 8.544, 7.846], [6.955, 7.965, 10.498], [6.5, 4.325, 5.521], [5.749, 8.875, 9.837], [9.429, 7.694, 12.333], [5.953, 2.95, 6.123], [1.744, 7.895, 9.314], [7.212, 5.65, 17.764], [3.918, 0.04, 8.708], [9.903, 6.033, 10.15], [6.675, 7.716, 15.766], [4.347, 8.964, 9.003], [9.634, 3.344, 5.652], [9.035, 6.769, 6.324], [1.346, 0.962, 8.514], [1.56, 3.882, 11.837], [9.839, 0.876, 13.895], [6.416, 5.857, 5.943], [0.588, 8.357, 10.333], [2.049, 9.017, 6.363], [7.137, 1.68, 9.79], [10.226, 0.905, 8.545], [6.862, 6.434, 9.964], [4.352, 7.884, 7.815], [3.193, 3.701, 6.471], [1.738, 6.296, 9.108], [8.036, 7.23, 13.095], [0.735, 9.336, 5.506], [3.147, 8.418, 9.983], [7.22, 10.761, 17.646], [9.304, 1.963, 7.711], [8.259, 1.15, 10.857], [8.743, 6.346, 7.896], [9.842, 10.011, 7.818], [5.945, 6.322, 15.384], [4.4, 3.028, 5.558], [7.598, 10.46, 11.664], [3.531, 5.275, 6.952], [5.222, 3.454, 10.2], [6.808, 7.78, 12.123], [7.236, 1.981, 5.807], [2.794, 10.474, 6.471], [9.833, 9.723, 6.218], [7.792, 6.409, 5.368], [9.976, 2.192, 12.994], [8.463, 8.344, 10.043], [3.943, 6.858, 6.579], [9.658, 0.859, 10.044], [7.516, 4.09, 8.991], [1.068, 5.102, 12.753], [2.828, 7.73, 5.765], [3.059, 2.506, 7.594], [2.815, 0.906, 7.823], [5.26, 10.294, 13.711], [2.719, 10.108, 13.362], [3.366, 3.145, 17.624], [2.046, 5.99, 19.282], [0.027, 8.432, 17.739], [0.119, 6.119, 22.897], [1.902, 10.256, 15.976], [8.846, 4.541, 17.963], [0.083, 1.906, 19.204], [1.87, 8.784, 21.792], [7.117, 6.12, 22.897], [3.516, 5.87, 17.169], [8.748, 8.486, 19.656], [7.119, 7.372, 21.313], [5.38, 3.167, 19.698], [8.868, 8.783, 21.795], [0.217, 3.094, 17.568], [7.116, 4.648, 21.509], [5.365, 3.532, 21.799], [0.117, 9.898, 21.509], [8.866, 4.972, 23.324], [7.119, 0.868, 22.903], [7.116, 2.121, 21.321], [7.359, 3.038, 17.676], [0.118, 0.867, 22.903], [5.372, 10.22, 23.324], [1.868, 4.97, 23.327], [1.819, 4.488, 17.852], [1.981, 0.778, 19.063], [7.12, 9.901, 21.506], [5.496, 8.598, 19.452], [7.096, 6.985, 19.204], [6.825, 1.796, 14.871], [5.363, 2.164, 23.275], [7.784, 8.067, 14.539], [1.866, 7.412, 23.265], [0.156, 7.018, 19.22], [5.368, 7.415, 23.267], [3.616, 6.12, 22.895], [3.542, 9.486, 15.173], [3.614, 4.646, 21.507], [8.866, 10.219, 23.327], [8.869, 2.162, 23.275], [1.638, 9.686, 17.891], [8.948, 4.819, 15.935], [5.457, 9.784, 17.728], [1.865, 2.16, 23.278], [8.875, 9.75, 18.143], [5.365, 4.974, 23.321], [3.604, 2.066, 19.243], [8.91, 5.975, 19.536], [8.759, 2.33, 11.917], [1.866, 3.529, 21.802], [0.117, 7.371, 21.312], [3.618, 7.372, 21.312], [1.87, 10.218, 23.322], [5.491, 3.214, 12.897], [8.87, 7.413, 23.269], [-0.093, 0.467, 17.59], [1.847, 8.506, 19.645], [0.118, 2.12, 21.32], [5.239, 6.103, 19.374], [5.15, 0.78, 19.021], [8.866, 3.532, 21.801], [3.65, 7.235, 19.138], [3.615, 2.121, 21.32], [5.37, 8.784, 21.793], [0.136, 5.673, 17.719], [3.62, 0.867, 22.902], [3.622, 9.9, 21.508], [8.972, 3.238, 19.658], [7.079, 1.843, 19.159], [0.118, 4.647, 21.51], [4.189, 10.115, 12.054], [7.282, 4.088, 14.603], [-0.059, 5.299, 14.608], [9.839, 3.368, 14.151], [1.698, 4.588, 15.615], [4.89, 2.036, 14.788], [5.142, 3.869, 15.611], [3.78, 5.71, 15.167], [5.518, 8.841, 15.783], [3.099, 7.592, 14.835], [4.465, 0.556, 16.346], [3.999, 1.504, 11.476], [3.519, 8.773, 17.609], [8.862, 0.704, 19.539], [0.509, 1.618, 15.726], [3.183, 3.909, 11.843], [7.332, 8.148, 17.259], [7.69, 10.486, 13.841], [5.412, 4.415, 17.815], [1.778, 3.299, 19.67]]}, "run_times": ["melt and quench of 2 cells with the learned potential PET-MAD, 64 runs (164 atoms): 1,978 to 8,835 s each on 4 vCPUs (AMD EPYC, Intel Xeon).", "r²SCAN relaxation, 127 runs (164 atoms): 495 to 2,556 s each on 16 vCPUs (AMD EPYC, Intel Xeon).", "HSE06 single point, 4 runs (164 atoms): 1,406 to 2,789 s each on 16 vCPUs (Intel Xeon)."]}